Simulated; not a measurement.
{"material": "Na(110) on SiC(10−10) (4H structure)", "family": "metal films on covalent crystals", "design": {"metal": "Na(110)", "substrate": "4H-SiC(10-10)"}, "interface": "Na(110) on SiC(10−10) (4H structure)", "metal_structure": "bcc", "model": "A clean film on a clean face, at 0 K. It is strained to a common cell with at least six of its atoms to a layer, and never to a smaller one or a multiple of that, even where the two lattices match, so it usually meets the face at many different sites. The work of adhesion is the work to part them, or twice the metal's surface energy if that is less. The contact angle follows from it by the Young–Dupré equation.", "method": "r²SCAN+rVV10 with PAW at 450 eV, in the DFT code. The learned potential PET-MAD searched for the face's reconstruction and the film's placing, and DFT relaxed the lowest that it found, with the ceramic's lower half held and the film's outer layers rigid. There is no dipole correction. Each material's crystal and surface energy, and an insulator's band edges, were calculated once beforehand, and aren't among this design's timed runs.", "check_against_measurements": {"summary": "This method failed its check. The work of adhesion was compared with published wetting, mostly read at second hand. Nearly all is of liquid drops, whose works were divided by 0.78, the median ratio of the liquids' measured tensions to the calculated surface energies. On 27 pairs, changes were 0.65 J/m² off, where 0.45 was allowed and predicting none gives 0.61, and the values were 0.7 J/m² too high on average, perhaps because the measured faces were oxidised. Changes of metal on one crystal were 0.44 off, against 0.70, and changes of crystal 0.92, against 0.36. The angle was not scored, and the height and the barrier are unchecked. Only six of the listed crystals were compared, and no film of Sb, Bi or a compound.", "properties": {}}, "known_limit": "The work to part is the strained film's, while the metal's surface energy is the unstrained one. The contact angle, the cap on the work of adhesion and any interface energy therefore mix the two, and may be biased where the strain changes the film's area by over 5%, as it does in this cell. The size of that bias wasn't calculated.", "caution": "Some of these results are doubtful; see the notes after them.", "work_of_adhesion_J_per_m2": 0.53, "work_to_part_J_per_m2": 1.41, "work_to_part_before_sides_relax_J_per_m2": 1.84, "work_to_part_by_PET_MAD_J_per_m2": 1.41, "given_back_as_sides_relax_J_per_m2": {"film": 0.19, "ceramic": 0.24}, "contact_angle_degrees": 0, "metal_surface_energy_J_per_m2": 0.26, "ceramic_surface_energy_mean_of_both_faces_J_per_m2": 3.38, "first_layer_above_highest_ceramic_atom_angstrom": 1.57, "first_layer_to_nearest_ceramic_atom": {"Na–Si": {"least_angstrom": 2.83, "mean_angstrom": 2.97, "film_atoms": 9, "film_atoms_near_the_least": 9, "near_means_within_angstrom": 0.35}, "Na–C": {"least_angstrom": 2.5, "mean_angstrom": 2.77, "film_atoms": 9, "film_atoms_near_the_least": 7, "near_means_within_angstrom": 0.35}}, "in_the_top_angstrom_of_a_cell_of_the_bare_face": "3 C and 3 Si", "area_angstrom2": 123.8, "film_principal_strains": [0.0629, 0.033], "angle_as_laid_between_film_shortest_in_plane_bond_and_face_shortest_repeat_degrees": 36.0, "k_mesh": [4, 2, 1], "electron_barrier_with_HSE06_edges_eV": 1.64, "ceramic_HSE06_gap_on_its_mesh_eV": 3.14, "barrier_range_over_the_middle_atoms_eV": 0.73, "barrier_definition": "The bulk's HSE06 conduction edge, lined up on the electrostatic potential at the slab's middle atoms, less the slab's r²SCAN+rVV10 Fermi level. The range is the span of those atoms' line-ups. That span is between single sites of a thin, relaxed slab, and isn't the mean's error. In 173 test designs the innermost atoms alone moved the mean by at most about 0.25 eV.", "bulk_HSE06_and_r2SCAN_edges_seconds_on_16_CPUs": 20, "crystals": ["SiC is indexed in P63mc, with a = 3.075 Å, c = 10.067 Å, as DFT relaxed it. It started from the Materials Project's entry mp-11714, which PET-MAD relaxed first."], "structure_relaxed_by_PET_MAD": {"cell_angstrom": [[-6.149, 0.0, 0.0], [-3.075, -20.133, 0.0], [0.0, 0.0, 31.432]], "elements": ["Si", "Si", "Si", "Si", "C", "C", "C", "C", "Si", "Si", "Si", "Si", "Si", "Si", "Si", "Si", "C", "C", "C", "C", "C", "C", "C", "C", "Si", "Si", "Si", "Si", "C", "C", "C", "C", "Si", "Si", "Si", "Si", "C", "C", "C", "C", "Si", "Si", "Si", "Si", "Si", "Si", "Si", "Si", "C", "C", "C", "C", "C", "C", "C", "C", "Si", "Si", "Si", "Si", "C", "C", "C", "C", "Si", "Si", "Si", "Si", "C", "C", "C", "C", "Si", "Si", "Si", "Si", "Si", "Si", "Si", "Si", "C", "C", "C", "C", "C", "C", "C", "C", "Si", "Si", "Si", "Si", "C", "C", "C", "C", "Si", "Si", "Si", "Si", "C", "C", "C", "C", "Si", "Si", "Si", "Si", "Si", "Si", "Si", "Si", "C", "C", "C", "C", "C", "C", "C", "C", "Si", "Si", "Si", "Si", "C", "C", "C", "C", "Na", "Na", "Na", "Na", "Na", "Na", "Na", "Na", "Na", "Na", "Na", "Na", "Na", "Na", "Na", "Na", "Na", "Na", "Na", "Na", "Na", "Na", "Na", "Na", "Na", "Na", "Na", "Na", "Na", "Na", "Na", "Na", "Na", "Na", "Na", "Na"], "positions_angstrom": [[-4.612, -2.406, 5.551], [-1.537, -2.406, 5.551], [-4.612, -12.473, 5.551], [-7.687, -12.473, 5.551], [-4.612, -0.69, 5.5], [-1.537, -0.69, 5.5], [-4.612, -10.757, 5.5], [-7.687, -10.757, 5.5], [-6.15, -9.983, 6.136], [-3.075, -9.983, 6.136], [-6.15, -20.05, 6.136], [-3.075, -20.05, 6.136], [-6.149, -5.103, 6.415], [-3.074, -5.103, 6.415], [-6.149, -15.169, 6.415], [-3.074, -15.169, 6.415], [-6.149, -8.151, 6.32], [-3.074, -8.151, 6.32], [-6.149, -18.217, 6.32], [-3.074, -18.217, 6.32], [-6.149, -3.27, 6.117], [-3.075, -3.27, 6.117], [-6.149, -13.337, 6.117], [-3.075, -13.337, 6.117], [-4.612, -7.599, 7.105], [-1.537, -7.599, 7.105], [-4.612, -17.666, 7.105], [-7.686, -17.666, 7.105], [-4.612, -5.694, 7.177], [-1.537, -5.694, 7.177], [-4.612, -15.761, 7.177], [-7.687, -15.761, 7.177], [-6.149, -2.474, 8.034], [-3.075, -2.474, 8.034], [-6.149, -12.541, 8.034], [-3.075, -12.541, 8.034], [-6.149, -0.607, 8.021], [-3.075, -0.607, 8.021], [-6.149, -10.674, 8.021], [-3.075, -10.674, 8.021], [-4.612, -10.054, 8.9], [-1.537, -10.054, 8.9], [-4.612, -20.121, 8.9], [-7.687, -20.121, 8.9], [-4.612, -5.024, 8.969], [-1.537, -5.024, 8.969], [-4.612, -15.09, 8.969], [-7.687, -15.09, 8.969], [-4.612, -8.172, 8.959], [-1.537, -8.172, 8.959], [-4.612, -18.239, 8.959], [-7.687, -18.239, 8.959], [-4.612, -3.144, 8.884], [-1.537, -3.144, 8.884], [-4.612, -13.211, 8.884], [-7.687, -13.211, 8.884], [-6.149, -7.549, 9.816], [-3.075, -7.549, 9.816], [-6.149, -17.616, 9.816], [-3.075, -17.616, 9.816], [-6.149, -5.656, 9.816], [-3.075, -5.656, 9.816], [-6.149, -15.723, 9.816], [-3.075, -15.723, 9.816], [-4.612, -2.498, 10.709], [-1.534, -2.498, 10.709], [-4.606, -12.564, 10.711], [-7.686, -12.563, 10.711], [-4.609, -0.613, 10.704], [-1.537, -0.612, 10.704], [-4.609, -10.678, 10.702], [-7.683, -10.678, 10.702], [-6.146, -10.066, 11.59], [-3.071, -10.069, 11.59], [-6.148, -20.138, 11.599], [-3.073, -20.139, 11.592], [-6.148, -5.012, 11.617], [-3.073, -5.016, 11.617], [-6.152, -15.08, 11.612], [-3.072, -15.074, 11.615], [-6.146, -8.173, 11.612], [-3.072, -8.177, 11.608], [-6.15, -18.244, 11.615], [-3.075, -18.245, 11.609], [-6.147, -3.133, 11.575], [-3.072, -3.134, 11.571], [-6.146, -13.202, 11.569], [-3.071, -13.196, 11.581], [-4.601, -7.517, 12.45], [-1.542, -7.518, 12.45], [-4.608, -17.581, 12.441], [-7.692, -17.579, 12.441], [-4.613, -5.644, 12.492], [-1.533, -5.645, 12.493], [-4.61, -15.709, 12.478], [-7.689, -15.709, 12.492], [-3.071, -2.543, 13.409], [-6.147, -2.528, 13.422], [-3.066, -12.588, 13.438], [-6.144, -12.61, 13.407], [-3.073, -0.62, 13.402], [-6.148, -0.618, 13.379], [-3.069, -10.678, 13.384], [-6.143, -10.694, 13.387], [-4.609, -10.078, 14.257], [-7.678, -10.083, 14.256], [-1.526, -0.022, 14.27], [-4.62, -0.03, 14.276], [-4.586, -4.942, 14.329], [-1.558, -4.943, 14.33], [-4.62, -15.003, 14.304], [-7.679, -15.008, 14.346], [-4.608, -8.184, 14.29], [-1.53, -8.186, 14.292], [-4.606, -18.253, 14.301], [-7.699, -18.256, 14.303], [-4.607, -3.118, 14.248], [-1.535, -3.118, 14.251], [-4.609, -13.183, 14.252], [-7.673, -13.185, 14.254], [-6.145, -7.368, 14.823], [-3.068, -7.438, 15.06], [-6.157, -17.441, 14.828], [-3.074, -17.425, 14.924], [-6.146, -5.637, 15.173], [-3.071, -5.642, 15.119], [-6.141, -15.727, 15.096], [-3.089, -15.68, 15.13], [-10.896, -16.016, 17.181], [-9.129, -19.762, 17.055], [-12.295, -22.15, 16.143], [-9.213, -23.198, 16.263], [-10.808, -26.059, 17.211], [-7.628, -26.119, 17.203], [-12.245, -29.939, 17.085], [-9.177, -32.274, 16.159], [-9.136, -13.338, 16.298], [-5.85, -14.193, 20.085], [-8.748, -16.643, 20.036], [-11.903, -19.016, 19.843], [-8.841, -21.349, 20.189], [-11.984, -23.455, 19.924], [-8.976, -25.515, 20.36], [-12.082, -27.79, 20.221], [-9.016, -29.924, 19.802], [-12.035, -32.298, 20.063], [-11.912, -16.639, 22.956], [-8.837, -18.876, 22.956], [-11.912, -21.113, 22.956], [-8.837, -23.35, 22.956], [-11.912, -25.587, 22.956], [-8.837, -27.824, 22.956], [-11.912, -30.061, 22.956], [-8.837, -32.298, 22.956], [-8.837, -14.402, 22.956], [-5.762, -14.402, 25.932], [-8.837, -16.639, 25.932], [-11.912, -18.876, 25.932], [-8.837, -21.113, 25.932], [-11.912, -23.35, 25.932], [-8.837, -25.587, 25.932], [-11.912, -27.824, 25.932], [-8.837, -30.061, 25.932], [-11.912, -32.298, 25.932]]}, "structure_relaxed_by_DFT": {"cell_angstrom": [[-6.149, 0.0, 0.0], [-3.075, -20.133, 0.0], [0.0, 0.0, 31.432]], "elements": ["Si", "Si", "Si", "Si", "C", "C", "C", "C", "Si", "Si", "Si", "Si", "Si", "Si", "Si", "Si", "C", "C", "C", "C", "C", "C", "C", "C", "Si", "Si", "Si", "Si", "C", "C", "C", "C", "Si", "Si", "Si", "Si", "C", "C", "C", "C", "Si", "Si", "Si", "Si", "Si", "Si", "Si", "Si", "C", "C", "C", "C", "C", "C", "C", "C", "Si", "Si", "Si", "Si", "C", "C", "C", "C", "Si", "Si", "Si", "Si", "C", "C", "C", "C", "Si", "Si", "Si", "Si", "Si", "Si", "Si", "Si", "C", "C", "C", "C", "C", "C", "C", "C", "Si", "Si", "Si", "Si", "C", "C", "C", "C", "Si", "Si", "Si", "Si", "C", "C", "C", "C", "Si", "Si", "Si", "Si", "Si", "Si", "Si", "Si", "C", "C", "C", "C", "C", "C", "C", "C", "Si", "Si", "Si", "Si", "C", "C", "C", "C", "Na", "Na", "Na", "Na", "Na", "Na", "Na", "Na", "Na", "Na", "Na", "Na", "Na", "Na", "Na", "Na", "Na", "Na", "Na", "Na", "Na", "Na", "Na", "Na", "Na", "Na", "Na", "Na", "Na", "Na", "Na", "Na", "Na", "Na", "Na", "Na"], "positions_angstrom": [[-4.612, -2.406, 5.551], [-1.537, -2.406, 5.551], [-4.612, -12.473, 5.551], [-7.687, -12.473, 5.551], [-4.612, -0.69, 5.5], [-1.537, -0.69, 5.5], [-4.612, -10.757, 5.5], [-7.687, -10.757, 5.5], [-6.15, -9.983, 6.136], [-3.075, -9.983, 6.136], [-6.15, -20.05, 6.136], [-3.075, -20.05, 6.136], [-6.149, -5.103, 6.415], [-3.074, -5.103, 6.415], [-6.149, -15.169, 6.415], [-3.074, -15.169, 6.415], [-6.149, -8.151, 6.32], [-3.074, -8.151, 6.32], [-6.149, -18.217, 6.32], [-3.074, -18.217, 6.32], [-6.149, -3.27, 6.117], [-3.075, -3.27, 6.117], [-6.149, -13.337, 6.117], [-3.075, -13.337, 6.117], [-4.612, -7.599, 7.105], [-1.537, -7.599, 7.105], [-4.612, -17.666, 7.105], [-7.686, -17.666, 7.105], [-4.612, -5.694, 7.177], [-1.537, -5.694, 7.177], [-4.612, -15.761, 7.177], [-7.687, -15.761, 7.177], [-6.149, -2.474, 8.034], [-3.075, -2.474, 8.034], [-6.149, -12.541, 8.034], [-3.075, -12.541, 8.034], [-6.149, -0.607, 8.021], [-3.075, -0.607, 8.021], [-6.149, -10.674, 8.021], [-3.075, -10.674, 8.021], [-4.612, -10.054, 8.9], [-1.537, -10.054, 8.9], [-4.612, -20.121, 8.9], [-7.687, -20.121, 8.9], [-4.612, -5.024, 8.969], [-1.537, -5.024, 8.969], [-4.612, -15.09, 8.969], [-7.687, -15.09, 8.969], [-4.612, -8.172, 8.959], [-1.537, -8.172, 8.959], [-4.612, -18.239, 8.959], [-7.687, -18.239, 8.959], [-4.612, -3.144, 8.884], [-1.537, -3.144, 8.884], [-4.612, -13.211, 8.884], [-7.687, -13.211, 8.884], [-6.149, -7.549, 9.816], [-3.075, -7.549, 9.816], [-6.149, -17.616, 9.816], [-3.075, -17.616, 9.816], [-6.149, -5.656, 9.816], [-3.075, -5.656, 9.816], [-6.149, -15.723, 9.816], [-3.075, -15.723, 9.816], [-4.612, -2.498, 10.698], [-1.536, -2.498, 10.698], [-4.61, -12.563, 10.698], [-7.686, -12.562, 10.698], [-4.608, -0.613, 10.697], [-1.54, -0.612, 10.697], [-4.611, -10.68, 10.696], [-7.684, -10.679, 10.696], [-6.147, -10.066, 11.59], [-3.073, -10.067, 11.586], [-6.149, -20.142, 11.606], [-3.074, -20.139, 11.585], [-6.148, -5.014, 11.609], [-3.073, -5.015, 11.61], [-6.153, -15.079, 11.603], [-3.072, -15.073, 11.603], [-6.148, -8.176, 11.612], [-3.073, -8.177, 11.614], [-6.152, -18.246, 11.622], [-3.076, -18.244, 11.613], [-6.149, -3.137, 11.554], [-3.073, -3.136, 11.556], [-6.148, -13.202, 11.552], [-3.073, -13.197, 11.561], [-4.606, -7.522, 12.459], [-1.54, -7.522, 12.459], [-4.611, -17.583, 12.447], [-7.692, -17.582, 12.45], [-4.611, -5.644, 12.488], [-1.535, -5.645, 12.489], [-4.611, -15.708, 12.47], [-7.69, -15.707, 12.487], [-3.073, -2.542, 13.383], [-6.147, -2.528, 13.38], [-3.07, -12.589, 13.394], [-6.146, -12.605, 13.375], [-3.073, -0.633, 13.39], [-6.146, -0.632, 13.338], [-3.07, -10.692, 13.357], [-6.143, -10.701, 13.365], [-4.604, -10.124, 14.283], [-7.682, -10.129, 14.278], [-1.511, -0.085, 14.3], [-4.633, -0.092, 14.314], [-4.593, -4.953, 14.312], [-1.55, -4.954, 14.312], [-4.624, -15.016, 14.284], [-7.676, -15.018, 14.326], [-4.607, -8.212, 14.305], [-1.536, -8.216, 14.307], [-4.604, -18.291, 14.32], [-7.703, -18.293, 14.32], [-4.611, -3.123, 14.225], [-1.533, -3.122, 14.225], [-4.612, -13.188, 14.226], [-7.676, -13.187, 14.227], [-6.146, -7.392, 14.827], [-3.071, -7.44, 15.046], [-6.158, -17.475, 14.851], [-3.075, -17.426, 14.867], [-6.146, -5.655, 15.137], [-3.071, -5.654, 15.096], [-6.143, -15.75, 15.058], [-3.088, -15.696, 15.1], [-10.939, -15.933, 17.181], [-9.114, -19.761, 17.013], [-12.293, -22.147, 16.163], [-9.218, -23.108, 16.224], [-10.792, -25.988, 17.184], [-7.626, -26.016, 17.181], [-12.23, -29.929, 17.027], [-9.184, -32.248, 16.169], [-9.159, -13.264, 16.235], [-5.864, -14.224, 20.056], [-8.776, -16.693, 19.94], [-11.912, -19.041, 19.62], [-8.873, -21.366, 20.052], [-11.987, -23.445, 19.824], [-8.973, -25.488, 20.277], [-12.078, -27.785, 20.056], [-9.019, -29.948, 19.503], [-12.056, -32.32, 19.953], [-11.92, -16.64, 22.945], [-8.845, -18.877, 22.945], [-11.92, -21.114, 22.945], [-8.845, -23.351, 22.945], [-11.92, -25.588, 22.945], [-8.845, -27.825, 22.945], [-11.92, -30.062, 22.945], [-8.845, -32.299, 22.945], [-8.845, -14.403, 22.945], [-5.77, -14.402, 25.921], [-8.845, -16.64, 25.921], [-11.92, -18.877, 25.921], [-8.845, -21.114, 25.921], [-11.92, -23.351, 25.921], [-8.845, -25.588, 25.921], [-11.92, -27.825, 25.921], [-8.845, -30.062, 25.921], [-11.92, -32.299, 25.921]]}, "work_of_adhesion_is_capped": "The calculated work to part is larger than the metal's own work of cohesion, so the work of adhesion is the latter. The work to part is the interface's, and a margin of under about 0.1 J/m² doesn't settle which would break first.", "notes_on_the_results": {"warnings": ["The first layer's atoms have moved sideways against one another by 1.1 Å in rms, so that layer has turned or rearranged under the rest of the film, and the results are for that structure. In PET-MAD this placing takes 1.41 J/m² to part, against a median of 1.40 for all 16."]}, "run_times": ["search of a film's placings with PET-MAD (164 atoms): 114 s on 16 vCPUs (AMD EPYC).", "r²SCAN+rVV10 relaxation of a slab, 5 runs (36 to 164 atoms): 46 to 694 s each on 16 vCPUs (AMD EPYC, Intel Xeon).", "r²SCAN+rVV10 levels of a slab (164 atoms): 96 s on 16 vCPUs (Intel Xeon)."]}